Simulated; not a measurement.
{"formula": "Hf2PTe2", "space_group": "R-3m", "property": "phonon-limited electrical resistivity", "method": {"name": "Harmonic phonons and their coupling to the electrons by linear response in PBEsol, with spin–orbit coupling, and then the Boltzmann equation, whose result our own script scales to the converged plasma energy", "program": "dft", "known_error": "In our tests on 16 heavy metals it gave 0.6 to 1.3 times the measured resistivities, and typically 0.85 times."}, "notes": ["The mesh of phonons stands for a supercell 13 Å wide. The electrons' smearing of 0.4 eV, with which the phonons were calculated, can hide a weak charge-density wave. For the sums over the Fermi surface, the phonons and their coupling were interpolated onto a much denser mesh.", "The resistivity that is given without an axis is the inverse of the conductivity's mean over directions, the mean free path is a mean too, and the plasma energy a root mean square.", "The wire is a square one along the best of three directions at right angles, whose walls scatter every electron diffusely. Wires in other directions may differ: in our two tests on cubic metals, they gave up to 7% more in NiAl, and about twice as much in ReO₃.", "In our tests on 19 superconductors, which were without spin–orbit coupling, λ in PBEsol missed the value inferred from experiment by a factor of 1.4 on average.", "It's in PBEsol since we don't run r²SCAN's linear response with spin–orbit coupling."], "caution": "Some of these results are doubtful; see the notes after them.", "values": {"resistivity_300K_microohm_cm": 38, "resistivity_by_axis_300K_microohm_cm": {"a": 30, "c": 85}, "resistivity_rise_300K_percent_per_K": 0.36, "resistivity_77K_microohm_cm": 7.0, "resistivity_of_8nm_wire_along_best_of_three_axes_300K_microohm_cm": 47, "current_weighted_mean_free_path_300K_nm": 5.7, "drude_lifetime_300K_fs": 9.0, "electronic_thermal_conductivity_by_wiedemann_franz_300K_W_per_m_K": 19, "plasma_energy_eV": 3.8, "plasma_energy_by_axis_eV": {"a": 4.3, "c": 2.3}, "root_mean_square_fermi_speed_1e6_m_per_s": 0.6, "states_of_both_spins_at_fermi_level_per_eV_per_atom": 0.36, "electron_phonon_coupling_lambda": 0.37, "transport_electron_phonon_coupling": 0.48, "phonon_energy_below_which_half_of_the_transport_coupling_lies_meV": 11, "phonon_energy_below_which_half_of_the_resistivity_at_77K_lies_meV": 11}, "structure": {"cell": {"a": 3.805, "c": 29.564}, "sites": [["Hf", "6c", 0, 0, 0.3814], ["P", "3a", 0, 0, 0], ["Te", "6c", 0, 0, 0.2228]], "relaxed_in": "r²SCAN+rVV10", "starting_structure": "a calculated one, made by putting other elements into a structure from the Materials Project or the Crystallography Open Database and relaxing it with the learned potential PET-OMat"}, "ground_state": {"method": "r²SCAN+rVV10", "program": "dft", "energy_above_hull_meV_per_atom": 0, "magnetic_order": "none"}, "notes_on_the_results": {"notes": ["The values aren't for the structure given, but for the one to which it relaxes again in PBEsol without dispersion forces or spin–orbit coupling, where its volume is 3.9% smaller.", "In μΩ cm, the resistivity is 1207 times the transport coupling, λ_tr, over the square of the plasma energy in eV, times 0.96 for how fully 300 K excites the phonons, and times 0.98 for the rest: the current favours the states that scatter least, and the bands change within kT of the Fermi level. The rise with temperature and the value at 77 K are by Ziman's formula, which at 77 K lay 10 to 80% above the full Boltzmann equation in our tests.", "The mean free path isn't scaled to the converged plasma energy, and its convergence with the mesh for the Fermi surface wasn't checked. With an eighth of the points on the mesh for the Fermi surface, the resistivity comes out 1% lower, and the wire's differs by 1%. The full mesh's density of states is within 3% of the converged one. The phonons' own mesh wasn't refined. At q = (0, 0, 1.5) and q = (0.5, 0, 0.5) in the reciprocal axes of the cell that is given, where a distortion would double the primitive cell, the phonons are merely interpolated, so an instability there could be missed."]}, "run_times": {"this_property": ["PBEsol single point (5 atoms, 100 k-points): 3 s on 4 vCPUs (AMD EPYC 9R45).", "PBEsol relaxation, 2 runs (5 atoms): 8 s (432 k-points, 7 steps) and 9 s (784 k-points, 5 steps) on 4 vCPUs (AMD EPYC 9R45).", "PBEsol+SOC DFPT electron–phonon coupling with its ground state, Boltzmann resistivity and Eliashberg equations (5 atoms, 432 k-points, 16-point q-mesh, 8,192-point fine k- and q-mesh): 10 min on 60 vCPUs (AMD EPYC).", "Together these used 10 vCPU-hours."]}}